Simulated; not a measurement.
{"formula": "SrMg3SiN4", "space_group": "I4_1/a", "property": "relaxed structure and ground state", "method": {"name": "AM05", "program": "VASP 6.6.1", "in_general": "The crystal is relaxed with density functional theory in VASP, a plane-wave PAW code, using AM05, a GGA functional, with spin. DFT starts from a learned potential's guess (PET-MAD or PET-OMat) where that lies near the starting structure, and from the starting structure too where the guess goes far. A few collinear magnetic orders are tried wherever a moment survives, and the relaxation keeps the starting symmetry unless such an order lowers it. All this is at 0 K, for perfectly ordered crystals, without zero-point energy, spin–orbit coupling, a Hubbard U or long-range dispersion forces. VASP gives the energies, forces and stresses, and our own optimiser moves the atoms and the cell, with the stress corrected for the finite cutoff.", "caveats": ["H₂ and N₂ may have been run in smaller boxes in this functional, which moves their energies by about 4 and 3 meV per atom."]}, "values": {"volume_Å3_per_atom": 12.51, "density_g_per_cm3": 3.61, "formation_energy_eV_per_atom": -0.979, "band_gap_eV": 2.56, "least_direct_gap_eV": 2.88, "magnetic_order": "none"}, "structure": {"origin_choice": 2, "cell": {"a": 11.525, "c": 13.558}, "sites": [["Sr", "16f", 0.2392, 0.0127, 0.3271], ["Mg", "16f", 0.0023, 0.3891, 0.8208], ["Mg", "16f", 0.0203, 0.41, 0.5603], ["Mg", "16f", 0.0265, 0.4042, 0.0619], ["Si", "16f", 0.0361, 0.4275, 0.3059], ["N", "16f", 0.0436, 0.0962, 0.4165], ["N", "16f", 0.0536, 0.0758, 0.1998], ["N", "16f", 0.0814, 0.0752, 0.6857], ["N", "16f", 0.0943, 0.0851, 0.9491]], "relaxed_in": "AM05", "starting_structure": "a measured one from the Crystallography Open Database", "before_relaxation": {"space_group": "I4_1/a", "origin_choice": 2, "cell": {"a": 11.495, "c": 13.512}, "sites": [["Sr", "16f", 0.2409, 0.0068, 0.3196], ["Mg", "16f", 0.0063, 0.3931, 0.8193], ["Mg", "16f", 0.0213, 0.4104, 0.5607], ["Mg", "16f", 0.0249, 0.4056, 0.0623], ["Si", "16f", 0.0331, 0.4247, 0.3075], ["N", "16f", 0.0473, 0.0947, 0.4196], ["N", "16f", 0.0554, 0.0783, 0.1985], ["N", "16f", 0.0786, 0.0765, 0.6862], ["N", "16f", 0.0904, 0.0852, 0.9469]]}}, "measured": ["Measured at an unlisted temperature: a = 11.495 Å and c = 13.512 Å (Schmiechen et al., Chemistry of Materials, 2014; COD 4001936). The relaxed volume is 0.9% larger. In the measured cell, the relaxed fractional coordinates put every atom within 0.13 Å of its measured place."], "notes_on_the_results": {"notes": ["Relaxed SrMg₃SiN₄: space group I4_1/a, 72 atoms in the primitive cell, 12.51 Å³ per atom, 3.61 g/cm³", "Neighbours: Sr has 8 N (7 at 2.64 to 3.00 and 1 at 3.48 Å), 7 Mg at 3.18 to 3.40 Å, 3 Si (1 at 3.20, 1 at 3.23 and 1 at 3.26 Å) and 2 Sr at 3.40 Å [2 more N at 3.71 to 3.74 Å]. Mg1 has 5 N (4 at 2.07 to 2.25 and 1 at 2.77 Å) and 1 Si at 2.76 Å. Mg2 has 4 N at 2.00 to 2.19 Å [MgN₄, with angles of 83 to 125°]. Mg3 has 4 N at 2.06 to 2.23 Å [MgN₄, with angles of 96 to 122°]. Si has 4 N (2 at 1.77 and 2 at 1.78 Å) [SiN₄ tetrahedron, angles 104 to 117°]. N1 has 1 Si at 1.78 Å, 4 Mg (3 at 2.07 to 2.19 and 1 at 2.77 Å) and 2 Sr at 2.73 and 3.48 Å. N2 and N4 have 1 Si at 1.77 Å, 3 Mg at 2.06 to 2.25 Å and 2 Sr at 2.64 to 2.87 Å. N3 has 1 Si at 1.78 Å, 3 Mg (1 at 2.00, 1 at 2.07 and 1 at 2.11 Å) and 2 Sr at 2.66 and 3.00 Å. The shortest Mg–Mg distance is 2.68 Å and Mg–Si 2.69 Å.", "Formation energy: −0.979 eV per atom, from fcc Sr (space group Fm-3m), hcp Mg (space group P6_3/mmc), Si (space group Fd-3m) and N₂ molecules.", "Magnetism: no moments survive from a start with parallel spins.", "Band gap (AM05): 2.56 eV, indirect, from a point near k = (0, 0, 0.83) to Γ. The least direct gap is 2.88 eV, at Γ. Here k is in the reciprocal axes of the conventional cell."]}, "run_times": {"this_calculation": ["The learned potential PET-MAD, first guess at the structure, which DFT may not use (72 atoms): 14 s on 4 vCPUs (AMD EPYC).", "VASP, AM05 single point, 2 runs (72 atoms): 8.3 min (3×3×3 k-mesh) and 45 min (2×2×2 k-mesh, spin-polarised, light settings) on 32 vCPUs (AMD EPYC).", "The learned potential PET-OMat, finite-difference Hessian to precondition DFT's relaxation (72 atoms): 14 s on 4 vCPUs (Intel Xeon).", "VASP, AM05 relaxation (72 atoms, 2×2×2 k-mesh, 5 steps): 42 min on 32 vCPUs (AMD EPYC).", "VASP, AM05 single point with band energies (72 atoms, 16 k-points, bands at 36 k-points): 35 min on 32 vCPUs (AMD EPYC).", "Together these used 70 vCPU-hours."]}}